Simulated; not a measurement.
{"what": "One Ar atom of 50 eV hits bare Cu(111), after adding 9.1 Cl per nm², along the normal, as an ion from a plasma would", "aimed_at": "a point 0.1 Å from the highest atom, which is Cl", "series": "Other records change one of the energy, the projectile, the angle, the aim and the surface.", "method": "Born–Oppenheimer dynamics on r²SCAN forces from plane-wave PAW DFT in VASP, at a cutoff of 400 eV, with the PAW files Cu, Cl_h and Ar_GW, the Γ point, Gaussian smearing of 0.2 eV and no dipole correction. Our script moved the atoms by velocity Verlet, with a varying time step. The slab was relaxed in r²SCAN, to forces of 0.04 eV/Å, and starts at rest, with no thermal or zero-point motion. The Ar arrives as a neutral atom with 50 eV far from the surface, and stands for an ion that has been neutralised on its way in. The atoms at the slab's back are on weak springs, with friction and a mass of at least 16 daltons, so that they take up the shock as a deep solid would. Atoms over 5.6 Å to the side of the first contact have a weaker friction, which takes up what would have spread sideways, unless the projectile has touched them or they're off their sites. Spin-polarised states are tried as atoms come loose, but only for H and for those with two or more unpaired electrons when free, and not always for fast ones, which can be taken out from 1 Å beyond a bond's length. If a trial's state is lower, and the atom or group that gains the moment is loose, that gets the difference back as motion, having been pulled back by too high a state. Otherwise the difference is lost. Whatever comes clear of the slab is taken out of the cell, and its energy is corrected for the rest of its way by calculating it and the slab apart. The run ends 60 fs after the last atom had 1 eV or was on its way out, or at a limit of time or steps. It goes on for up to 510 fs after the hardest collision while a halogen, or a projectile heavier than He, is driven in and most of the energy is potential, since it may then rebound. If a bond has changed, an atom other than H is over 2 Å from its place, or the slab has gained or lost an atom, it's then relaxed with its back held, which is a sudden quench.", "surface": "The slab was cut from the bulk crystal, with 5 atomic layers. The lowest 2 are held at the bulk's places. The modified layer is the lowest of 12,209 structures that a search on learned potentials tried, of which r²SCAN+rVV10 in our DFT code relaxed and ranked the best. It needn't be the form that a plasma leaves. For this impact it was repeated sideways, to 3 times the area. The cell is Cu₁₈₀Cl₁₈, over 198 Å², and 10.1 Å thick. Here only 36 atoms count as its back, and the rest are free. Before the impact, as judged by distance, 18 of the cell's 18 Cl atoms are already bonded to the host.", "known_errors": "This is one trajectory, and no yield or mean. The first collision changes smoothly with the aim and the energy, but what leaves and what damage stays can change wholly with a shift of a few tenths of an Å, as a real surface's vibrations would bring. The surface is undamaged, where one under a plasma is soon disordered. The electrons stay in their ground state, so an ion's neutralisation energy and any heating of the electrons are left out. Along the part of its path that lies no more than 1 Å outside the slab, Lindhard and Scharff's formula puts the projectile's loss to them at 0.1 eV (under 1% of its energy), which is only a rough guide for so slow an atom. The usual cells' sizes and frictions were tested with the learned potential NEP89 and a ZBL repulsion, on 780 impacts of Ar at 25 to 75 eV on 13 surfaces, against cells of about 800 to 1,500 atoms, which for the amorphous ones were wider but no deeper. The projectile's fate was the same in 97%, and the energy that it kept differed by a mean 0.4% of the impact's. Where either cell lost an atom off its top, both lost as many in about 70%. The counts of broken bonds differed by 28% of their mean. This sort of impact hasn't been checked against measurements.", "doubts": ["Some of these results are doubtful; see the notes after them."], "depths": "Depths count down from the host's top, which is the highest atom of its own elements in the slab at rest, outside any loose molecule, and are negative above that. Bonds are judged by distance.", "first_atoms_near_the_line_of_flight_in_r²SCAN": [{"atom": "Cl", "depth_Å": -1.57, "off_the_line_by_Å": 0.11, "bonded_to": "3 Cu", "its_shortest_bond_Å": 2.21, "Bader_charge_e": -0.49}, {"atom": "Cu", "depth_Å": 0.41, "off_the_line_by_Å": 1.1, "bonded_to": "9 Cu and 1 Cl", "its_shortest_bond_Å": 2.21, "Bader_charge_e": 0.19}, {"atom": "Cu", "depth_Å": 0.23, "off_the_line_by_Å": 1.54, "bonded_to": "9 Cu and 2 Cl", "its_shortest_bond_Å": 2.41, "Bader_charge_e": 0.28}, {"atom": "Cu", "depth_Å": 0.0, "off_the_line_by_Å": 1.89, "bonded_to": "9 Cu and 3 Cl", "its_shortest_bond_Å": 2.49}], "outcome_in_r²SCAN": "The Ar is reflected, and keeps 1.54 eV (3.1% of its energy). Nothing else leaves within 421 fs. Once relaxed, atoms of the slab that have moved by over 1 Å: 6 Cu and 9 Cl (the deepest began 0.4 Å beneath the host's top), of which 1 took a like atom's place. The furthest move is 4.51 Å. Bonds between its remaining atoms that are broken: 36 Cu–Cu and 17 Cu–Cl. New ones: 17 Cu–Cl and 12 Cu–Cu (2.21 to 3.22 Å).", "the_trajectory_in_r²SCAN": {"fs": 421, "steps": 132, "the_projectile's_greatest_depth_Å": -2.37, "its_closest_approaches_Å": {"Cl": 1.32, "Cu": 3.01}, "what_came_clear": [{"what": "Ar", "through": "the top", "clear_after_fs": 283, "kinetic_energy_far_away_eV": 1.54, "degrees_from_the_normal": 24, "turned_by_degrees": 156, "cost_of_the_rest_of_its_way_when_taken_out_eV": 0.02}], "greatest_kinetic_energy_of_one_of_the_slab's_atoms_eV": {"Cu": {"in_the_trajectory": 20.72, "from_a_head-on_collision_of_two_free_atoms": 47.4}, "Cl": {"in_the_trajectory": 31.16, "from_a_head-on_collision_of_two_free_atoms": 49.82}}, "where_the_energy_is_at_the_end_eV": {"the_motion_of_all_that_left": 1.54, "the_motion_of_all_that_stayed": 9.77, "potential_energy": 10.42, "taken_up_by_friction": 28.77, "lost_by_the_total's_error": -0.5}, "some_steps": {"columns": ["fs", "the projectile's depth, Å", "its kinetic energy, eV", "its nearest atom, Å", "the slab's kinetic energy, eV", "the potential energy, eV"], "rows": [[0.8, -5.24, 50.01, "Cl 3.68", 0.0, -0.01], [5.0, -4.59, 49.91, "Cl 3.03", 0.0, 0.08], [9.2, -3.94, 48.86, "Cl 2.38", 0.01, 1.11], [13.5, -3.3, 42.3, "Cl 1.76", 0.32, 7.34], [18.6, -2.67, 15.61, "Cl 1.32", 9.66, 24.92], [19.8, -2.58, 8.64, "Cl 1.33", 17.06, 24.4], [59.4, -2.54, 0.29, "Cl 2.89", 29.93, 19.83], [102.2, -3.05, 0.43, "Cl 3.23", 18.97, 28.5], [179.9, -4.33, 0.88, "Cl 2.74", 15.83, 18.77], [206.7, -4.93, 1.39, "Cl 3.04", 15.64, 16.07], [233.5, -5.59, 1.53, "Cl 3.47", 12.97, 16.2], [278.2, -6.7, 1.55, "Cl 4.07", 11.71, 14.52], [318.4, null, null, null, 11.04, 13.69], [398.7, null, null, null, 9.63, 11.51]]}}, "the_hardest_collision": {"about": "The step with the greatest force on the projectile, before anything had left. Its potential energy counts from the slab at rest and the projectile far away, and is a single point in each method on r²SCAN's structures. ", "fs": 18.6, "depth_Å": -2.67, "nearest_atom": "Cl", "distance_Å": 1.32, "r²SCAN_force_eV_per_Å": 80.2, "the_projectile's_kinetic_energy_eV": 15.61, "potential_energy_eV": {"r²SCAN": 24.92, "r²SCAN+rVV10": 24.74, "PBEsol": 24.03, "RPBE": 25.37}, "the_methods'_spread": "1.34 eV, which is 3% of the impact's energy"}, "afterwards": {"about": "The slab was relaxed in r²SCAN to forces of 0.05 eV/Å, which can leave a few tenths of an eV of strain. The lasting energy is that of this slab, and of each atom or group that was taken out, relaxed and at rest, over the untouched slab's and the free projectile's. The other methods' are single points on r²SCAN's structures. One k-point couples the damage to its periodic images, so each method's value includes -0.14 eV, by which a shifted 2×2 mesh changes r²SCAN's on the same structures.", "methods_on_its_sign": "they disagree", "starting_places_with_no_like_atom_within_1_Å": "5 Cu and 9 Cl", "the_furthest_moves_of_over_1_Å": ["Cu from -3.23 -1.45 -0.42 to -1.10 0.54 3.01", "Cl from -2.57 -2.20 1.55 to -0.44 -0.91 4.46", "Cu from 1.15 3.54 -0.07 to 1.03 1.85 2.92", "Cl from -5.67 -1.13 1.57 to -2.83 -0.18 1.52", "Cu from 1.15 -1.50 0.00 to 0.93 -0.97 2.73", "Cu from 3.39 2.27 -0.42 to 3.77 0.94 1.92", "Cl from 2.40 2.08 1.54 to 2.84 1.39 3.99", "Cu from -1.08 -0.23 -0.41 to -3.18 -1.46 -0.39", "Cl from 4.87 4.24 1.57 to 5.41 2.43 1.64", "Cl from 1.79 5.36 1.54 to 2.27 3.59 1.31"]}, "starting_structure": {"about": "36 atoms at and beneath the first contact, relaxed in r²SCAN. All places are in Cartesian Å, with x and y from the aim, and z from the host's top. The line of flight crosses x = y = 0 at z = 1.57.", "cell": [[13.081, 7.553, 0.0], [-13.081, 7.553, 0.0], [0.0, 0.0, 24.1]], "atoms": ["Cl 0.51 -3.32 1.57", "Cl -0.10 -0.03 1.57", "Cl 3.05 -1.13 1.56", "Cl 2.40 2.08 1.54", "Cl -2.57 -2.20 1.55", "Cl -0.74 3.19 1.54", "Cu 1.15 -1.50 0.00", "Cu 1.15 3.54 -0.07", "Cu -3.21 -4.01 -0.08", "Cu -1.03 -2.75 -0.22", "Cu 1.16 1.02 -0.23", "Cu 3.32 -2.76 -0.23", "Cu -1.04 4.80 -0.23", "Cu -1.08 -0.23 -0.41", "Cu 1.16 -4.05 -0.41", "Cu 3.37 -0.21 -0.42", "Cu -3.20 3.50 -0.41", "Cu -1.07 2.24 -0.42", "Cu -3.23 -1.45 -0.42", "Cu 3.39 2.27 -0.42", "Cu -3.22 1.02 -0.50", "Cu 0.40 -2.71 -2.32", "Cu 0.46 -0.23 -2.32", "Cu 2.58 -1.52 -2.32", "Cu 0.46 2.28 -2.35", "Cu -1.78 -3.97 -2.34", "Cu 2.58 3.58 -2.34", "Cu -1.76 -1.49 -2.41", "Cu 2.60 1.03 -2.41", "Cu -1.75 3.54 -2.41", "Cu -1.74 1.02 -2.45", "Cu -3.95 -0.26 -2.46", "Cu -0.29 -1.47 -4.43", "Cu 1.89 -0.24 -4.43", "Cu -0.28 1.03 -4.44", "Cu -2.49 -0.23 -4.48"]}, "notes_on_the_results": {"doubts": ["The cell's close-packed rows meet their own images within 22 Å, so chains of collisions along them can meet, and throw off or displace atoms that a wide surface would keep."]}, "run_times": ["r²SCAN relaxation in VASP (198 atoms): 5,677 s on 32 vCPUs (Intel Xeon).", "single points of a free atom or molecule in VASP, in several spin states (r²SCAN) (1 atoms): 32 s on 16 vCPUs (AMD EPYC).", "a leg of a r²SCAN trajectory in VASP, 6 runs (199 atoms): 4,932 to 12,521 s each on 32 vCPUs (AMD EPYC, Intel Xeon).", "r²SCAN relaxation in VASP, after an impact, 2 runs (198 atoms): 2,745 to 14,750 s each on 32 vCPUs (AMD EPYC).", "single points in VASP (r²SCAN, r²SCAN+rVV10, PBEsol, RPBE), 3 runs (198 to 199 atoms): 2,460 to 3,278 s each on 32 vCPUs (AMD EPYC, Intel Xeon).", "single points of a free atom or molecule in VASP, in several spin states (r²SCAN, r²SCAN+rVV10, PBEsol, RPBE) (1 atoms): 54 s on 16 vCPUs (AMD EPYC).", "single point in VASP (r²SCAN), 2 runs (198 atoms): 4,642 to 6,856 s each on 32 vCPUs (AMD EPYC, Intel Xeon).", "r²SCAN single point in VASP, with Bader's charges by critic2 (198 atoms): 3,346 s on 32 vCPUs (AMD EPYC)."]}